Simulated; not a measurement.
{"about": "The threshold displacement energy is the least kinetic energy that one atom of a crystal has to be given for a defect to be left behind. It decides which ions and electrons damage the crystal in plasma etching, ion implantation and electron microscopy, and it depends strongly on the direction of the kick.", "case": "Mo, bonded to 6 S, in MoS2 (2H structure), kicked in one direction (about 3° off the line of one of its bonds, towards that neighbour, 3° from pointing at a bonded neighbour)", "series": ["Displacing Mo, bonded to 6 S, in MoS2 (2H structure), as the kick's direction (indexed in hexagonal axes) changes", "Displacing an atom A, bonded to 6 X, in crystals AX2 of the 2H structure, with the kick's direction fixed (about 3° off the line of one of its bonds, towards that neighbour, 3° from pointing at a bonded neighbour), as the crystal changes"], "method": "Born–Oppenheimer molecular dynamics in r²SCAN, in VASP (plane waves to 300 eV, the PAW files Mo_pv, S, the Γ point alone, no spin, and Gaussian smearing of 0.1 eV), in a cell of 150 atoms at the lattice constants of r²SCAN+rVV10. One atom of the relaxed crystal is given the kick, and our own velocity Verlet integrator moves the atoms on VASP's forces. Friction on the half of the atoms that lie farthest from the kick stands in for the rest of the crystal. A trajectory ends once every atom is back on a site of its own element, though not necessarily its first one, or once the damage has stopped changing. What is left is then relaxed, and counts as damage if an atom is still out of place and the cell lies over 0.5 eV above the perfect one. The kick is raised in strides of 20%, or more while no atom gets far, and the first stride that leaves damage is halved. Where an atom first went over 1.8 bonds and came back, at under two thirds of the threshold, the kicks 9.5% on either side are tried too. This is the bulk crystal, in which the next layer stops an atom that would leave a monolayer.", "limits": "The nuclei are classical and start at rest, with no thermal or zero-point motion, which would blur the threshold. The electrons stay in their lowest state without spin, so excited states and doping play no part. The cell as a whole is neutral, though a vacancy and an interstitial in it can take opposite charges. Damage counts as lasting if it's still there at the end, however small the barrier to its healing, so much of it may not survive at room temperature. A stronger kick doesn't always leave more damage, and a narrow window of damage can be missed between the kicks that were tried, or below them.", "tests_of_the_method": "The cell's size, the friction and the rules for ending a trajectory were tested without DFT, on 180 thresholds in eight classical models of Si, diamond, SiC, GaN, CdTe, quartz and MgO, against longer runs in cells of about 4,000 atoms with no friction, and with the damage relaxed in both. Of the thresholds for any damage, 60% were the same and 86% within 20%, but 8% differed by over a factor of 1.5, and those for a vacancy and an interstitial did about as well. In the same models a search in steps of 9.5% found a lower window of damage in a tenth of the cases, a median 30% lower. The PAW files' errors at short range are from two free atoms' energy in r²SCAN, in VASP at 400 eV, less that with all electrons, in PySCF. Of 24 relaxed vacancy–interstitial pairs that were drawn at random (in Al2O3, AlN, GaAs, Ge, MgO, Si3N4, SiC, SiGe, SiO2), and run for 0.5 ps at about 250 K, 24 lasted. ", "lab_check": "In crystals of this sort these thresholds haven't been checked against measurements. In oxides, the same method's least thresholds for O came out 60% and 72% under two measured ones.", "crystal_in_r²SCAN": {"name": "MoS2 (2H structure)", "axes_in_which_directions_are_indexed_Å": {"a": [3.173, 0.0, 0.0], "b": [-1.587, 2.748, 0.0], "c": [0.0, 0.0, 12.435]}, "volume_per_atom_Å³": 18.07, "masses_Da": {"Mo": 95.95, "S": 32.06}, "shortest_distance_between_the_supercell's_images_Å": 15.0, "the_struck_atom's_bonds_Å": {"S": [2.4, 2.4, 2.4, 2.4, 2.4, 2.4]}, "note": "The cell, and so its axes and volume, are r²SCAN+rVV10's.", "the_struck_atom's_Bader_charge": 1.22, "mean_Bader_charges": {"Mo": 1.22, "S": -0.61}}, "direction": {"name": "about 3° off the line of one of its bonds, towards that neighbour, 3° from pointing at a bonded neighbour", "unit_vector": [-0.688, -0.337, -0.643], "atoms_near_its_line": [{"element": "S", "ahead_Å": 0.22, "aside_Å": 2.39}, {"element": "S", "ahead_Å": 0.38, "aside_Å": 2.37}, {"element": "S", "ahead_Å": 0.4, "aside_Å": 2.37}, {"element": "Mo", "ahead_Å": 2.18, "aside_Å": 2.3}, {"element": "S", "ahead_Å": 2.4, "aside_Å": 0.13}, {"element": "S", "ahead_Å": 4.58, "aside_Å": 2.22}]}, "threshold_displacement_energy_in_r²SCAN": {"for_any_lasting_damage": {"eV": 16.4, "between_eV": [15.7, 17.2]}, "for_a_vacancy_and_an_interstitial": {"eV": 16.4, "between_eV": [15.7, 17.2]}, "about": "Each is the middle of the two kicks that it lies between. The second needs an empty site: one that is left over when as many sites as possible are each given an atom of their own, within 0.8 of their shortest bond, or 0.65 for an atom of another element that has a nearer site. The second is usually sought up to three times the first, or 153 eV. The first also counts switched bonds and swapped atoms, if they cost over 0.5 eV. Either counts damage among any of the crystal's elements, and not only the struck one."}, "kicks_tried_in_r²SCAN": [{"kick_eV": 6.91, "outcome": "no damage: the crystal healed", "farthest_move_of_the_struck_atom_Å": 0.77, "most_kinetic_energy_of_another_atom_eV": 2.6, "fs": 119, "steps": 32, "drift_in_energy_as_percent_of_the_kick": 0.0}, {"kick_eV": 9.95, "outcome": "no damage: the crystal healed", "farthest_move_of_the_struck_atom_Å": 0.95, "most_kinetic_energy_of_another_atom_eV": 4.0, "fs": 169, "steps": 48, "drift_in_energy_as_percent_of_the_kick": 0.1}, {"kick_eV": 11.9, "outcome": "no damage: the crystal healed", "farthest_move_of_the_struck_atom_Å": 1.08, "most_kinetic_energy_of_another_atom_eV": 5.1, "fs": 189, "steps": 57, "drift_in_energy_as_percent_of_the_kick": 0.0}, {"kick_eV": 14.3, "outcome": "no damage: the crystal healed", "farthest_move_of_the_struck_atom_Å": 1.35, "most_kinetic_energy_of_another_atom_eV": 6.4, "fs": 226, "steps": 72, "drift_in_energy_as_percent_of_the_kick": -0.2}, {"kick_eV": 15.7, "outcome": "no damage: the crystal healed", "farthest_move_of_the_struck_atom_Å": 2.04, "most_kinetic_energy_of_another_atom_eV": 7.2, "fs": 329, "steps": 98, "drift_in_energy_as_percent_of_the_kick": -0.8}, {"kick_eV": 17.2, "outcome": "damage (empty sites: 1 Mo; atoms between sites or sharing one: 1 Mo and 1 S)", "farthest_move_of_the_struck_atom_Å": 2.46, "most_kinetic_energy_of_another_atom_eV": 8.1, "stored_energy_eV": 11.01, "fs": 491, "steps": 111, "drift_in_energy_as_percent_of_the_kick": -0.1}], "course_of_the_weakest_damaging_kick_in_r²SCAN": {"kick_eV": 17.2, "columns": ["fs", "the struck atom's distance from its site, Å", "its kinetic energy, eV", "the cell's potential energy, eV"], "rows": [[6.91, 0.4, 14.89, 2.23], [8.96, 0.51, 13.26, 3.67], [13.52, 0.72, 8.59, 6.71], [20.47, 0.95, 3.29, 6.66], [30.4, 1.15, 1.5, 8.01], [46.26, 1.4, 1.03, 11.59], [67.49, 1.68, 0.83, 14.39], [103.96, 2.13, 1.0, 13.81], [151.62, 2.46, 0.11, 14.47], [231.18, 2.08, 0.3, 13.75], [342.65, 1.65, 0.09, 12.93]], "highest_potential_energy": {"eV": 14.8, "as_percent_of_the_kick": 86, "fs": 135.7, "the_struck_atom's_distance_from_its_site_Å": 2.41}, "most_kinetic_energy_of_another_atom": {"element": "S", "eV": 8.06, "fs": 25.5}, "closest_approaches_Å": {"Mo–Mo": 2.43, "Mo–S": 1.81, "S–S": 1.78}, "error_of_the_PAW_files_for_two_free_atoms_that_close_as_percent_of_the_kick": {"Mo–S": -0.2, "S–S": -0.6}}, "what_it_leaves_in_r²SCAN": {"kick_eV": 17.2, "the_struck_atom_ends": "between sites, 1.7 Å from its start", "empty_sites": [{"element": "Mo", "from_the_struck_atom's_site_Å": 0.0}], "atoms_out_of_place": 2, "those_atoms": [{"atom": "another S (number 64)", "moved_Å": 4.05, "nearest_site": "S", "from_that_site_Å": 1.36, "from_the_nearest_empty_site_or_its_periodic_image_Å": 6.4, "neighbours_Å": [["S", 1.86]]}, {"atom": "the struck Mo (number 0)", "moved_Å": 1.7, "nearest_site": "S", "from_that_site_Å": 1.01, "from_the_nearest_empty_site_or_its_periodic_image_Å": 1.7, "neighbours_Å": [["S", 2.27], ["S", 2.34], ["S", 2.48], ["Mo", 2.62], ["S", 2.78], ["Mo", 3.03], ["Mo", 3.27]]}], "atoms_that_took_a_like_atom's_site": 0, "stored_energy_eV": 11.01, "stored_as_percent_of_the_kick": 64}, "energies_by_method": {"about": "Single points in VASP, without spin, on the r²SCAN structures from the kick of 17.2 eV, each less the perfect cell's energy in the same method. They show how far the methods agree on the energies behind the threshold, and aren't thresholds themselves.", "potential_energy_of_its_highest_frame": {"r²SCAN": {"eV": 14.8}, "PBEsol": {"eV": 14.01, "percent_over_r²SCAN": -5.3}, "RPBE": {"eV": 14.21, "percent_over_r²SCAN": -4.0}, "HSE06": {"eV": 15.42, "percent_over_r²SCAN": 4.1}, "with_other_settings": {"r²SCAN on four k-points": {"eV": 14.82, "percent_over_r²SCAN": 0.1}}, "the_methods_agree_on_its_sign": true}, "energy_stored_in_the_relaxed_damage": {"r²SCAN": {"eV": 11.01}, "PBEsol": {"eV": 10.48, "percent_over_r²SCAN": -4.8}, "RPBE": {"eV": 10.7, "percent_over_r²SCAN": -2.8}, "HSE06": {"eV": 11.44, "percent_over_r²SCAN": 3.9}, "with_other_settings": {"r²SCAN on four k-points": {"eV": 11.02, "percent_over_r²SCAN": 0.1}}, "the_methods_agree_on_its_sign": true}, "spin": "In r²SCAN, a start from parallel moments on the atoms around the damage finds no lower state with spin."}, "projectiles_from_r²SCAN's_threshold_for_any_damage": {"about": "The least energy with which each could hand a free atom of this element 16.4 eV, in one head-on collision. These aren't a real ion's thresholds: it loses energy on its way in and pushes on several atoms at once, but in a compound can hand on more by way of another element's atom.", "ions_eV": {"H": 399.0, "He": 107.0, "B": 45.1, "F": 29.7, "Ar": 19.8, "As": 16.7, "Xe": 16.8}, "electron_keV": 486.0}, "structures": {"about": "Lengths are in Å, positions are Cartesian, and atoms are counted from 0.", "primitive_cell": {"symbols": ["Mo", "Mo", "S", "S", "S", "S"], "cell": [[3.1732, 0.0, 0.0], [-1.5866, 2.7481, 0.0], [0.0, 0.0, 12.4355]], "positions": [[0.0, 1.832, 3.1089], [1.5866, 0.916, 9.3266], [0.0, 1.832, 7.7709], [1.5866, 0.916, 4.6646], [1.5866, 0.916, 1.5531], [0.0, 1.832, 10.8823]]}, "struck_atom_of_the_primitive_cell": 0, "supercell_in_primitive_vectors": [[3, 2, -1], [2, 3, 1], [5, 0, 0]], "struck_atom_of_the_supercell": {"number": 0, "starts_at": [0.0, 1.832, 3.109]}, "supercell_after_the_kick_of_17.2_eV": {"symbols": ["Mo", "Mo", "S", "S", "S", "S", "Mo", "Mo", "S", "S", "S", "S", "Mo", "Mo", "S", "S", "S", "S", "Mo", "Mo", "S", "S", "S", "S", "Mo", "Mo", "S", "S", "S", "S", "Mo", "Mo", "S", "S", "S", "S", "Mo", "Mo", "S", "S", "S", "S", "Mo", "Mo", "S", "S", "S", "S", "Mo", "Mo", "S", "S", "S", "S", "Mo", "Mo", "S", "S", "S", "S", "Mo", "Mo", "S", "S", "S", "S", "Mo", "Mo", "S", "S", "S", "S", "Mo", "Mo", "S", "S", "S", "S", "Mo", "Mo", "S", "S", "S", "S", "Mo", "Mo", "S", "S", "S", "S", "Mo", "Mo", "S", "S", "S", "S", "Mo", "Mo", "S", "S", "S", "S", "Mo", "Mo", "S", "S", "S", "S", "Mo", "Mo", "S", "S", "S", "S", "Mo", "Mo", "S", "S", "S", "S", "Mo", "Mo", "S", "S", "S", "S", "Mo", "Mo", "S", "S", "S", "S", "Mo", "Mo", "S", "S", "S", "S", "Mo", "Mo", "S", "S", "S", "S", "Mo", "Mo", "S", "S", "S", "S"], "cell": [[6.3464, 5.4961, -12.4355], [1.5866, 8.2442, 12.4355], [15.8659, 0.0, 0.0]], "positions": [[-1.01, 1.72, 1.74], [1.58, 0.91, 9.3], [-0.01, 1.79, 7.73], [1.62, 0.86, 4.7], [1.33, 0.88, 1.68], [-0.01, 1.86, 10.85], [3.11, 1.78, 3.19], [4.75, 0.92, 9.31], [3.17, 1.83, 7.75], [4.76, 0.9, 4.69], [4.72, 0.91, 1.61], [3.16, 1.83, 10.86], [1.61, 4.63, 3.22], [3.17, 3.66, 9.3], [1.61, 4.57, 7.72], [3.17, 3.63, 4.72], [3.12, 3.63, 1.64], [1.55, 4.59, 10.82], [6.35, 1.83, 3.15], [7.92, 0.92, 9.32], [6.34, 1.83, 7.76], [7.91, 0.94, 4.75], [7.96, 0.9, 1.64], [6.33, 1.84, 10.87], [4.75, 4.56, 3.15], [6.34, 3.66, 9.31], [4.75, 4.59, 7.76], [6.35, 3.66, 4.69], [6.33, 3.65, 1.58], [4.75, 4.57, 10.87], [3.21, 7.36, 3.16], [4.75, 6.41, 9.32], [3.2, 7.35, 7.76], [4.78, 6.39, 4.7], [4.76, 6.41, 1.6], [3.14, 7.31, 10.87], [9.53, 1.84, 3.22], [11.1, 0.92, 9.32], [9.51, 1.8, 7.75], [11.15, 0.94, 4.82], [11.16, 0.96, 1.75], [9.52, 1.86, 10.86], [7.94, 4.57, 3.12], [9.51, 3.66, 9.26], [7.9, 4.57, 7.73], [9.54, 3.71, 4.69], [9.53, 3.62, 1.6], [7.95, 4.59, 10.83], [6.36, 7.32, 3.14], [7.92, 6.42, 9.26], [6.3, 7.34, 7.75], [7.96, 6.4, 4.66], [7.93, 6.4, 1.56], [6.36, 7.32, 10.86], [4.81, 10.1, 3.22], [6.33, 9.16, 9.33], [4.74, 10.09, 7.8], [6.39, 9.13, 4.72], [6.34, 9.17, 1.62], [4.75, 10.07, 10.9], [12.71, 1.91, 3.24], [14.27, 0.91, 9.32], [12.69, 1.78, 7.74], [14.85, 1.25, 4.03], [11.14, -0.96, -0.19], [12.69, 1.88, 10.84], [11.14, 4.56, 3.1], [12.69, 3.66, 9.21], [11.07, 4.49, 7.62], [12.73, 3.72, 4.72], [12.79, 3.57, 1.51], [11.11, 4.64, 10.73], [9.54, 7.31, 3.09], [11.03, 6.37, 9.06], [9.42, 7.35, 7.62], [11.12, 6.4, 4.64], [11.13, 6.39, 1.54], [9.57, 7.31, 10.74], [7.95, 10.06, 3.15], [9.51, 9.16, 9.22], [7.88, 10.1, 7.74], [9.56, 9.12, 4.66], [9.53, 9.16, 1.56], [7.97, 10.05, 10.84], [6.53, 12.85, 3.21], [7.92, 11.91, 9.32], [6.33, 12.82, 7.78], [8.02, 11.87, 4.75], [7.95, 11.9, 1.59], [6.35, 12.83, 10.89], [14.28, 4.62, 3.14], [15.86, 3.65, 9.24], [14.3, 4.49, 7.61], [15.89, 3.81, 4.72], [15.91, 3.72, 1.64], [14.26, 4.64, 10.73], [12.71, 7.33, 3.1], [14.33, 6.37, 9.05], [12.68, 7.33, 7.53], [14.27, 6.45, 4.67], [14.32, 6.44, 1.56], [12.68, 7.32, 10.38], [11.14, 10.06, 3.11], [12.68, 9.23, 9.07], [11.03, 10.14, 7.62], [12.71, 9.14, 4.66], [12.73, 9.17, 1.56], [11.14, 10.04, 10.74], [9.54, 12.73, 3.18], [11.09, 11.91, 9.25], [9.49, 12.84, 7.74], [11.16, 11.86, 4.7], [11.13, 11.91, 1.57], [9.53, 12.81, 10.85], [15.88, 7.35, 3.15], [17.46, 6.42, 9.26], [15.95, 7.35, 7.62], [17.49, 6.48, 4.72], [17.49, 6.44, 1.62], [15.8, 7.3, 10.73], [14.3, 10.09, 3.15], [15.85, 9.15, 9.22], [14.33, 10.14, 7.63], [15.86, 9.16, 4.72], [15.92, 9.19, 1.62], [14.22, 10.03, 10.74], [12.7, 12.81, 3.14], [14.28, 11.91, 9.26], [12.69, 12.85, 7.73], [14.27, 11.9, 4.72], [14.33, 11.93, 1.61], [12.68, 12.8, 10.83], [17.48, 10.08, 3.23], [19.03, 9.16, 9.35], [17.49, 10.1, 7.77], [19.09, 9.17, 4.76], [19.08, 9.22, 1.64], [17.37, 10.05, 10.87], [15.87, 12.84, 3.23], [17.44, 11.91, 9.34], [15.89, 12.84, 7.76], [17.48, 11.92, 4.79], [17.46, 11.91, 1.77], [15.83, 12.82, 10.86], [19.1, 12.86, 3.27], [20.62, 11.91, 9.35], [19.04, 12.81, 7.79], [20.76, 11.97, 4.77], [20.75, 11.97, 1.75], [19.02, 12.84, 10.9]]}}, "run_times": ["r²SCAN+rVV10 relaxation of the crystal's own cell in VASP (6 atoms): 153 s on 16 vCPUs (AMD EPYC).", "r²SCAN relaxation in VASP (150 atoms): 508 s on 32 vCPUs (AMD EPYC).", "a leg of a r²SCAN trajectory in VASP, 8 runs (150 atoms): 892 to 3,679 s each on 32 vCPUs (AMD EPYC, Intel Xeon).", "r²SCAN relaxation after a trajectory, in VASP (150 atoms): 988 s on 32 vCPUs (AMD EPYC).", "single points in VASP (r²SCAN, PBEsol, RPBE), 3 runs (150 atoms): 244 to 395 s each on 32 vCPUs (AMD EPYC, Intel Xeon).", "single point in VASP (r²SCAN), 4 runs (150 atoms): 365 to 994 s each on 32 vCPUs (AMD EPYC).", "single points in VASP (r²SCAN, HSE06), 3 runs (150 atoms): 2,388 to 3,413 s each on 32 vCPUs (AMD EPYC, Intel Xeon).", "r²SCAN single point in VASP, with Bader's charges by critic2 (150 atoms): 210 s on 32 vCPUs (AMD EPYC)."]}